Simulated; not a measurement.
{"formula": "Fe6O7F5", "space_group": "P1", "property": "orbital make-up of the electronic states", "method": {"name": "r²SCAN+U (U = 2.5 eV on Fe), with Löwdin's projections of the states", "program": "our DFT code", "known_error": "In our tests on eleven compounds of Cr to Ni, VASP's U, which acts on other orbitals than our DFT code's, gave the d states 1 to 9 points more of the valence edge, in one made the lowest empty state another band's, and moved the d states' centre up by up to 0.4 eV and the anion's p down by up to 0.6 in the five where those were compared, while another choice of orbitals often changes a share by 10 to 60% of itself."}, "notes": ["Our DFT code projects the states on free atoms' orbitals, made orthogonal by Löwdin's method, and our own script averages over energy, so counts and shares are approximate.", "A shell's centre is the mean energy of the middle 80% of its filled states, over all its element's atoms, and its marks are the means around their 10% and 90% points. Its count includes its share of the bonds, so a formally empty shell has one too.", "What a shell has below the lowest energy that is counted, as in the 2s bands of N, O and F, is left out, so its count can be short.", "Energies are from the valence-band top, and states are counted down to −12 eV. A shell may have gaps between its marks, so its centre is a mean and needn't be a level. Weight in a distant band can pull a mark far out, and the centre too.", "The U lowers the filled states of the shell that it acts on and raises the empty ones, so these figures depend on its size.", "The shares of the highest filled and the lowest empty state are means over any states that are degenerate with them. Those within 0.3 eV can differ, since a flatter band nearby can outweigh that state.", "The rest of the states lies in shells that aren't named, such as most elements' outer s, or in no orbital, as between the atoms. Most metals' empty p shells aren't projected on, so their neighbours' counts and shares take in part of that weight.", "The remaining notes are on the crystal's structure and ground state.", "In our tests on oxides, the gap in r²SCAN with a U missed measured ones by 0.5 eV on average, and was about as often too wide as too narrow.", "r²SCAN+U can choose the wrong magnetic order, or give one to a crystal that really has none."], "caution": "The crystal's structure or ground state is in some doubt; see the notes after the results.", "structure": {"cell": {"a": 4.58, "b": 5.578, "c": 7.596, "alpha": 86.05, "beta": 89.82, "gamma": 88.02}, "sites": [["Fe", "1a", 0, 0, 0], ["Fe", "1a", -0.0089, 0.6931, 0.3657], ["Fe", "1a", 0.0198, 0.3467, 0.6981], ["Fe", "1a", 0.5139, 0.8443, 0.6815], ["Fe", "1a", 0.547, 0.1663, 0.3393], ["Fe", "1a", 0.5839, 0.5194, 0.0295], ["O", "1a", 0.2377, 0.0433, 0.7796], ["O", "1a", 0.3405, 0.8856, 0.4622], ["O", "1a", 0.7093, 0.8068, 0.9058], ["O", "1a", 0.7305, 0.4726, 0.2611], ["O", "1a", 0.8249, 0.3031, 0.9154], ["O", "1a", 0.8358, 0.975, 0.2411], ["O", "1a", 0.8145, 0.649, 0.5968], ["F", "1a", 0.2272, 0.7048, 0.1179], ["F", "1a", 0.2319, 0.3849, 0.4601], ["F", "1a", 0.3235, 0.2188, 0.1171], ["F", "1a", 0.3211, 0.5422, 0.7944], ["F", "1a", 0.737, 0.1508, 0.579]], "relaxed_in": "r²SCAN+U (U = 2.5 eV on Fe)", "starting_structure": "a calculated one from the Materials Project"}, "values": {"filled_shells": {"Fe 3d": {"electrons_per_atom": 5.6, "centre_eV": -5.68, "lower_mark_eV": -7.3, "upper_mark_eV": -1.8}, "O 2p": {"electrons_per_atom": 5.1, "centre_eV": -2.49, "lower_mark_eV": -6.0, "upper_mark_eV": -0.5}, "F 2p": {"electrons_per_atom": 5.7, "centre_eV": -4.72, "lower_mark_eV": -7.0, "upper_mark_eV": -2.7}}, "shares_within_0.3_eV_of_the_valence_band_top_percent": {"O 2p": 78, "Fe 3d": 16, "F 2p": 4, "the rest": 2}, "shares_within_0.3_eV_of_the_conduction_band_bottom_percent": {"O 2p": 50, "Fe 3d": 43, "F 2p": 1, "the rest": 6}, "shares_of_the_highest_filled_state_percent": {"O 2p": 73, "Fe 3d": 20, "F 2p": 5, "the rest": 2}, "shares_of_the_lowest_empty_state_percent": {"Fe 3d": 47, "O 2p": 45, "F 2p": 1, "the rest": 7}, "other_spins_edge_below_the_valence_band_top_eV": 0.1, "other_spins_edge_above_the_conduction_band_bottom_eV": 1.35, "top_and_bottom_have_opposite_spins": true}, "ground_state": {"method": "r²SCAN+U", "program": "our DFT code", "energy_above_hull_meV_per_atom": 68, "magnetic_order": "ferrimagnetic"}, "notes_on_the_results": {"notes": ["The remaining notes are on the crystal's structure and ground state.", "Another structure of this formula, one from the Materials Project in space group Pm, lies 21 meV per atom below the crystal.", "The electrons with a U may settle in several states, and this is the lowest that a search found in this cell."]}, "run_times": {"this_property": ["Our DFT code, r²SCAN+U single point with density of states (18 atoms, 168 k-points, 960-point k-mesh for the density of states, spin-polarised): 7.0 min on 16 vCPUs (Intel Xeon)."]}}